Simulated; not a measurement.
{"formula": "MgMnInO4", "space_group": "P4_122", "property": "electric field gradients and quadrupole couplings", "method": {"name": "r²SCAN+U (U = 1.7 eV on Mn)", "program": "dft", "known_error": "In our tests on 74 crystals, none a known magnet or with a U, 83 quadrupole couplings lay typically 10% from the measured ones, but small ones can be far off, and in four salts with nearly degenerate d orbitals Fe's Mössbauer splittings were mostly 1.6 to 3 times too large."}, "notes": ["The gradients are for atoms at rest. Vzz is the tensor's principal value of largest size. A coupling is the size of eQVzz/h, for the isotope's tabulated quadrupole moment Q (Stone, IAEA, INDC(NDS)-0833, 2021). A site's number counts its element's sites in the structure's order.", "Spin–orbit coupling is left out, which can move the gradients at and beside In. In our tests it moved some heavy elements' by next to nothing, and Bi's in Bi₂Se₃ by over half.", "The gradients are those of the magnetic state, whose order, uneven filling of the orbitals or slight distortion can give a site a gradient or an asymmetry that the structure's symmetry forbids. Where it makes a site's atoms differ, the largest is given. An NQR line leaves out the hyperfine field of that order, which would split it.", "The remaining notes are on the crystal's structure and ground state.", "In our tests on oxides, the gap in r²SCAN with a U missed measured ones by 0.5 eV on average, and was about as often too wide as too narrow.", "r²SCAN+U can choose the wrong magnetic order, or give one to a crystal that really has none."], "caution": "Some of these results are doubtful; see the notes after them.", "values": {"sites": {"Mg": {"Vzz_1e21_V_per_m2": 1.54, "asymmetry": 0.69, "isotope": "25Mg", "quadrupole_coupling_size_MHz": 7.39, "highest_NQR_line_MHz": 2.06}, "Mn": {"Vzz_1e21_V_per_m2": -3.86, "asymmetry": 0.28, "isotope": "55Mn", "quadrupole_coupling_size_MHz": 30.8, "highest_NQR_line_MHz": 9.1}, "In": {"Vzz_1e21_V_per_m2": -1.95, "asymmetry": 0.12, "Vzz_axis": "at 56° to its shortest bond (to O)", "isotope": "115In", "quadrupole_coupling_size_MHz": 36.5, "highest_NQR_line_MHz": 6.07}, "O1": {"Vzz_1e21_V_per_m2": 6.24, "asymmetry": 0.86, "isotope": "17O", "quadrupole_coupling_size_MHz": 3.86, "highest_NQR_line_MHz": 1.05}, "O2": {"Vzz_1e21_V_per_m2": 6.09, "asymmetry": 0.87, "isotope": "17O", "quadrupole_coupling_size_MHz": 3.77, "highest_NQR_line_MHz": 1.02}}}, "structure": {"cell": {"a": 5.961, "c": 9.115}, "sites": [["Mg", "4a", 0, 0.2462, 0], ["Mn", "4b", 0.5, 0.2441, 0], ["In", "4c", 0.2564, 0.2564, 0.375], ["O", "8d", 0.0208, 0.2599, 0.7621], ["O", "8d", 0.2606, 0.4674, 0.9911]], "relaxed_in": "r²SCAN+U (U = 1.7 eV on Mn)", "starting_structure": "a calculated one from the Open Quantum Materials Database"}, "ground_state": {"method": "r²SCAN+U", "program": "dft", "energy_above_hull_meV_per_atom": 35, "magnetic_order": "antiferromagnetic"}, "notes_on_the_results": {"notes": ["Among the atoms of In, Vzz lies along 4 different directions.", "By Löwdin's projections, In's p orbital along the axis of Vzz holds 0.41 electrons, and the two across it 0.41 each on average. These counts move charge from anions to cations, so they compare only between sites with like neighbours, and to about 0.03 electron. In our tests an imbalance of under 0.2 electron followed the gradient poorly.", "Where the asymmetry is near 1, Vzz's sign and axis say little.", "The remaining notes are on the crystal's structure and ground state.", "The electrons with a U may settle in several states, and this is the lowest that a search found in this cell."]}, "run_times": {"this_property": ["r²SCAN+U single point with electric field gradients (56 atoms, 64 k-points, spin-polarised): 54 s on 16 vCPUs (AMD EPYC).", "r²SCAN+U single point (56 atoms, 64 k-points, spin-polarised): 81 s on 16 vCPUs (AMD EPYC).", "Together these used 36 vCPU-minutes."]}}